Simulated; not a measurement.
{"formula": "BaCu2Sb2Se6", "space_group": "P-1", "property": "effective masses", "method": {"name": "r²SCAN+rVV10 without spin–orbit coupling or phonons, as the bare bands' conductivity masses, averaged over each edge's carriers at 300 K", "program": "The DFT code and BoltzTraP2 26.3.1"}, "notes": ["A carrier's mass is the harmonic mean over directions.", "The distance to the next band is the least at one k-point, among the states within 0.1 eV of the edge.", "Spin–orbit coupling on its heavy atoms can change the masses markedly.", "Coordinates of k are in the reciprocal axes of the conventional cell.", "The remaining notes are on the crystal's structure and ground state.", "r²SCAN+rVV10 puts Cu's and Ag's filled d levels too high, so such a compound's gap is typically 0.6 to 1.1 eV too narrow, and can close."], "caution": "Some of these results are doubtful; see the notes after them.", "values": {"electron_mass_mₑ": 0.36, "electron_masses_by_direction_mₑ": {"at 9° from a": 0.17, "at 8° from c": 0.48, "at 2° from the normal to the ac plane": 2.6}, "electron_density_of_states_mass_mₑ": 0.93, "effective_density_of_conduction_states_at_300_K_per_cm3": 2.3e+19, "conduction_bottom_at": "near k = (0.52, 0.29, 0.52)", "distance_to_the_next_conduction_band_eV": 0.59, "hole_mass_mₑ": 1.1, "hole_masses_by_direction_mₑ": {"at 21° from c": 0.73, "at 19° from [1−10]": 0.91, "at 24° from [110]": 3.1}, "hole_density_of_states_mass_mₑ": 2.9, "effective_density_of_valence_states_at_300_K_per_cm3": 1.2e+20, "valence_top_at": "near k = (0.33, 0.02, 0.2)", "distance_to_the_next_valence_band_eV": 0.27}, "structure": {"cell": {"a": 6.063, "b": 7.335, "c": 8.585, "alpha": 77.52, "beta": 72.88, "gamma": 65.78}, "sites": [["Ba", "1a", 0, 0, 0], ["Cu", "2i", 0.4327, 0.1988, 0.6727], ["Sb", "2i", 0.1229, 0.2144, 0.4545], ["Se", "2i", -0.0046, 0.3812, 0.7242], ["Se", "2i", 0.2823, 0.8043, 0.5903], ["Se", "2i", 0.4087, 0.0748, 0.1321]], "relaxed_in": "r²SCAN+rVV10", "starting_structure": "a calculated one from the Alexandria database"}, "ground_state": {"method": "r²SCAN+rVV10", "program": "dft", "energy_above_hull_meV_per_atom": 150, "magnetic_order": "none"}, "notes_on_the_results": {"notes": ["The gap of these bands, 0.48 eV, is well under HSE06's with spin–orbit coupling, 0.87, so a light band's mass is probably too light."], "on_the_method": {"known_error": "These bands' gap is far from HSE06's, which our tests don't cover, and a light band's mass can then be off by a factor of two or more."}}, "run_times": {"this_property": ["r²SCAN+rVV10 single point with band energies, 6 runs (11 atoms, 75 k-points): from 11 s (bands at 2 k-points) to 30 s (bands at 252 k-points) on 16 vCPUs (AMD EPYC), summing to 2.3 min.", "BoltzTraP2, band interpolation and Boltzmann transport (11 atoms, 4 bands, 576 irreducible k-points): 7 s on 4 vCPUs (AMD EPYC).", "Together these used 37 vCPU-minutes."]}}